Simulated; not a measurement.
{"formula": "Y2NiPt3Al2", "space_group": "P3m1", "property": "optical response and colour of a metal", "method": {"name": "r²SCAN", "program": "dft", "known_error": "In our tests on 21 metals, its reflectance near 633 nm missed the measured one by 4 percentage points in the median, but by 19 to 28 in copper, TiN and AuAl₂, and in an earlier test by 38 in VN."}, "notes": ["The spectrum is that of independent particles, without local fields or spin–orbit coupling. The free electrons' damping isn't calculated, but taken as 0.1 eV. The transitions between bands are smeared by 0.1 eV, and their lifetimes, which would smooth peaks and dips, are left out.", "A reflectance is a flat surface's at normal incidence, and the colour is that of its mirror reflection in daylight. They and ε are means over polarisations. The film is free-standing and has that mean ε, and the sunlight is AM1.5G. The sphere is far smaller than the wavelength, and a value for a range is a mean over photon energy.", "The lowest plasmon is taken as the first energy at which ε₁ rises through zero with an ε₂ under 2, or under 5 if that zero is sharp. The strongest peak of energy loss can lie far higher. Over 8 eV ε₁ often grazes zero, so the plasmon can be many eV wide, and another zero could have counted. Its energy hasn't been tested against measurement."], "structure": {"cell": {"a": 4.272, "c": 9.193}, "sites": [["Y", "1a", 0, 0, 0], ["Y", "1b", "1/3", "2/3", 0.4925], ["Ni", "1a", 0, 0, 0.3172], ["Pt", "1a", 0, 0, 0.6588], ["Pt", "1b", "1/3", "2/3", 0.179], ["Pt", "1b", "1/3", "2/3", 0.8266], ["Al", "1c", "2/3", "1/3", 0.248], ["Al", "1c", "2/3", "1/3", 0.7446]], "relaxed_in": "r²SCAN", "starting_structure": "a calculated one from the Open Quantum Materials Database"}, "values": {"unscreened_plasma_energy_of_free_electrons_eV": 4.6, "least_unscreened_plasma_energy_over_polarisations_eV": 3.72, "polarisation_of_plasmon_and_onset": "across c", "lowest_plasmon_eV": 13.69, "interband_onset_eV": null, "reflectance_percent": {"450 nm": 45, "550 nm": 51, "633 nm": 59, "650 nm": 60}, "permittivity_at_633_nm": {"ε1": -5.2, "ε2": 12}, "interband_ε2": {"0.5 eV": 90, "0.75 eV": 49, "1 eV": 29, "1.25 eV": 21, "1.5 eV": 17, "2 eV": 12, "3 eV": 9.5, "5 eV": 6.7}, "plasmonic_quality_−ε1/ε2_at_633_nm": 0.41, "colour_CIELAB": {"L*": 77, "a*": 3, "b*": 7, "C*": 8}, "sunlight_absorbed_by_an_opaque_piece_percent": 38, "daylight_through_a_10_nm_film_percent": 36, "width_of_hyperbolic_range_eV": 0.0, "absorption_of_a_small_sphere_in_water_um2_per_um3": {"400 to 700 nm": 23, "700 to 1350 nm": 5.7}, "mean_interband_ε2_from_800_to_2500_nm": 37}, "ground_state": {"method": "r²SCAN", "program": "dft", "energy_above_hull_meV_per_atom": 58, "magnetic_order": "none"}, "notes_on_the_results": {"notes": ["The free electrons' plasma energy is 4.60 eV (5.0 across c and 3.7 along c). The plasmon is given for light polarised across c, where the crystal conducts best. That polarisation's ε₁ first rises through zero at 3.26 eV, but with an ε₂ of 7.6 that is too damped to count as a plasmon. The lowest zero that is sharp, or has little loss, is the plasmon at 13.69 eV.", "For light polarised across c, the ε₂ of the transitions between bands is already over 1 at 0.3 eV, the lowest energy that is looked at, so no onset is given. A clear window, in which it stays under 1 just above the plasmon, is looked for only where the plasmon lies under 5 eV.", "At 633 nm, by axis, ε is −8.5 + 11i across c and 1.5 + 16i along c. Depending on the polarisation, it reflects 64% across c and 48% along c, a contrast of 16 points.", "The absorption of a small sphere of it in water has no strong, clear peak between 0.5 and 5 eV, but rises to 61 μm² per μm³ by 5 eV. The sphere's plasmon needs ε₁ near −3.5 and a small ε₂.", "From 5.81 eV to 7.82 eV, ε₁ is negative for one polarisation and positive for another, and that is the widest of several such stretches. But to count as hyperbolic it has to be larger in size than ε₂ in both, and no such range is 0.05 eV wide. Within that stretch it comes nearest at 6.94 eV, where ε is −0.85 + 4.8i across c and 0.84 + 4.8i along c."]}, "run_times": {"this_property": ["r²SCAN single point with independent-particle optics (8 atoms, 500 k-points, 125 bands, k·p interpolation between the k-points): 1.9 min on 4 vCPUs (AMD EPYC)."]}}